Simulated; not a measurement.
{"formula": "K2YNpO6", "space_group": "Fm-3m", "property": "refractive index and optical absorption", "method": {"name": "r²SCAN by independent particles, moved to HSE06's gap, without excitons, local fields, phonons or spin–orbit coupling", "program": "dft", "known_error": "In our tests on 54 crystals with direct gaps over 1.2 eV, it missed the refractive index measured below the gap by 3% on average, while Abbe numbers were about a quarter too high, and absorption near the edge was often only half the measured."}, "notes": ["The onsets share the error of HSE06's gap. In our three tests on gaps that end in an empty f level, HSE06 without spin–orbit coupling lay 0 to 1.1 eV above the measured optical gap.", "Coordinates of k are in the reciprocal axes of the conventional cell.", "The remaining notes are on the crystal's structure and ground state.", "Where empty 5f levels set the gap, that in r²SCAN can be far narrower than a hybrid functional's, and we haven't tested it against measurement.", "With spin–orbit coupling a gap in r²SCAN is usually too narrow, so it needn't be nearer the real one than the gap without."], "caution": "Some of these results are doubtful; see the notes after them.", "values": {"refractive_index_at_long_wavelengths": 2.01, "electronic_permittivity": 4.04, "refractive_index_at_589_nm": 2.08, "abbe_number": 18, "onset_of_direct_absorption_at_1_per_μm_eV": 3.94, "onset_above_band_gap_eV": 0.84, "onset_of_direct_absorption_at_10_per_μm_eV": 4.01, "direct_absorption_at_589_nm_per_μm": 0, "efficiency_of_an_ideal_solar_cell_0.5_μm_thick_by_direct_absorption_percent": 0.2}, "structure": {"cell": {"a": 8.521}, "sites": [["K", "8c", 0.25, 0.25, 0.25], ["Y", "4a", 0, 0, 0], ["Np", "4b", 0.5, 0.5, 0.5], ["O", "24e", 0.2636, 0, 0]], "relaxed_in": "r²SCAN", "starting_structure": "a calculated one from the Alexandria database"}, "ground_state": {"method": "r²SCAN", "program": "dft", "energy_above_hull_meV_per_atom": 10, "magnetic_order": "none"}, "notes_on_the_results": {"notes": ["Every transition is moved up by 1.68 eV, which makes the least direct gap 3.11 eV, as in HSE06. That is also its band gap, to within 0.02 eV.", "The transition across r²SCAN's least direct gap, at a point near k = (0.5, 0.45, 0), is forbidden or nearly so: its Kane energy 2|p|²/m is under 0.01 eV. No transition at that point up to 3.0 eV higher has a mean Kane energy of 1 eV.", "Direct absorption that is under 1 per μm, but can still matter in a thick piece, begins at the least direct gap of 3.11 eV.", "Up to 10 eV, the mean ε₂, smoothed by 0.1 eV, has 5 peaks, of which the lowest in energy and the most prominent are 5.2 at 4.3 eV, 5.0 at 5.8 eV, 5.8 at 7.2 eV and 4.5 at 9.4 eV.", "Sunlight (AM1.5G) offers 1.3 mA/cm² above the band gap of 3.10 eV, of which a film 500 nm thick on a mirror, with no reflection at its front, absorbs 0.1. With only the radiative loss of a perfect absorber with that gap, a film's efficiency would be 0.2%. That is as uncertain as the absorption near the edge.", "The shift exceeds the gap that it corrects, so the strength of the absorption near the edge is uncertain. With an empty 5f shell, the real absorption can begin far under HSE06's gap. UO₃'s begins about 1 eV under it (Wei et al., Chem. Sci. 16, 6744, 2025), and uranyl salts absorb from 2.5 eV (Skrodzki et al., Sci. Rep. 8, 11629, 2018), though our HSE06 gives UO₂F₂ a gap of 5.0 eV. If p, d or f levels of Np form a band edge, spin–orbit coupling mixes them, which can brighten a weak or forbidden transition, though not one that parity forbids. r²SCAN misplaces the f levels of Np, so the transitions from or to them are unreliable.", "Spin–orbit coupling, which is left out, narrows the least direct gap by 0.32 eV, and may move the onsets by as much. A solar cell's efficiency could be far from this one."]}, "run_times": {"this_property": ["HSE06 single point with band energies (10 atoms, 5×5×5 k-mesh, bands at 4 k-points): 61 s on 16 vCPUs (Intel Xeon).", "r²SCAN single point with independent-particle optics, 2 runs (10 atoms, 5×5×5 k-mesh): 9 s (1 k-point for the optics, 31 empty bands) and 43 s (50 empty bands, k·p interpolation between the k-points) on 4 vCPUs (Intel Xeon).", "Together these used 20 vCPU-minutes."]}}